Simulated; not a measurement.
{"film": "amorphous InGaZnO₄ (cooled at 3 K/ps)", "defect": "one added H", "method": "Plane-wave PAW DFT in VASP 6.6.1, with the potentials In_d, Ga_d_GW, Zn, O and H, at 450 eV, in a periodic amorphous cell of about 72 metal atoms, made self-consistent at the one k-point (¼, ¼, ¼). Each run begins with a rough one in PBEsol, which in a charged cell gives a BRMIX warning, as it starts from neutral atoms. Every run is a single point at a structure that r²SCAN relaxed in our DFT code, in a cell that a learned potential had quenched. A defect's structure is a minimum from a search about one site. It needn't be the lowest there, nor its charge the stable one. The cell has one defect for about 100 O, and a uniform background cancels any charge. Its O are matched to the perfect film's by the least movement, which also names any vacant site, and a distance from the defect is from the nearest of that site and its H. r²SCAN and LAK are meta-GGAs, and HSE06 is a screened hybrid. A shift is a core electron's binding energy, as XPS sees it, less its element's mean in the perfect cell. An initial-state shift has no hole, and is that of the depth of r²SCAN's 1s level, for the metals too. A shift with the hole comes from the cost in total energy of taking an electron from one atom's O 1s, In 3d, Ga 2p or Zn 2p shell and out of the cell, while the valence electrons relax, without spin, and the atoms and the other core electrons are held. That cost less the 1s level's depth is set against its mean over eight O, or two atoms of that metal, drawn at random from the perfect cell, and the difference is added to the initial-state shift. A defect's cell is aligned with the perfect one on the levels of the half of the atoms that lie furthest from the defect. The atoms described are any hydroxyl's O, the nearest metal to any H on metal and, where electrons are trapped, the nearby metal or pair of metals whose spheres gain most s electrons in r²SCAN. Beside an H, those must also match the metals that hold the electrons in our DFT code. If that leaves no O or no metal, the most changed one is added, which is that within 4 Å whose 1s level the defect moves most, up or down. In, Ga and Zn count as bonded to O within 2.65, 2.35 and 2.5 Å, and to H within 2.45, 2.2 and 2.25, and H to O within 1.3.", "film's_making": "The film is modelled by 8 cubic, periodic and stoichiometric cells of 168 atoms, with no surface and no hydrogen of their own. A learned potential cooled each from a melt, at 3 K/ps from 1,900 to 700 K, at no pressure. r²SCAN relaxed the cells to zero pressure, though a cube keeps a shear stress of about 1 GPa, and aged them: it put a vacancy (neutral, and +2) or a proton at each O, or a hydride beside each metal atom, relaxed, undid that and relaxed again, and kept any form that was over 0.04 eV lower with no O–O or metal–metal bond. A wider search can still find lower ones. A sputtered or ALD film isn't made so, and its structure may differ.", "known_errors": "An initial-state shift can have the wrong sign beside a defect: in our first 450 or so defects, r²SCAN's hole added 0.4 to 1.0 eV at a hydroxyl, and took 0.3 to 1.0 eV from a metal with trapped electrons, 0.2 ± 0.1 from a hydride's metal and 0.1 ± 0.2 from an O beside a vacancy. Beside a charged defect that was alone, with no free carriers, the shifts would be roughly 0.2 eV higher for each positive charge and lower for each negative one, which can be 100% of them, and that isn't added. The few drawn atoms leave the zero of the shifts with a hole unsure by about 0.04 eV, or 8% of a shift of 0.5 eV. In five defects' cells, a cutoff of 600 eV or four k-points moved r²SCAN's shifts by at most 0.01 eV, or 2% of their mean size. Between gases, such shifts were within about 5% of those of PySCF with all electrons, though each metal had only two or three gases. No larger cell was tried, and no second code has repeated a film.", "lab_check": "Against hydroxyls' measured O 1s shifts in eight crystalline hydroxides and oxyhydroxides, r²SCAN's were 14% (0.16 eV) off on average, mostly too small, which passes our bar of 25%. LAK's and HSE06's were 12% off. In amorphous InGaZnO₄, ZnGa₂O₄ and ZnAl₂O₄, seven separations of O 1s from a metal's line, less the same in that metal's own oxide, were 92% (0.23 eV) off in r²SCAN, which misses that bar, though the sources themselves scatter by 0.1 to 0.3 eV. The shifts of metal–metal bonds in GaSe and InSe had the right sign and were 33% too small, but are too few for a test. No shift at a vacancy or a hydride was checked.", "series": "XPS shifts: added H atoms in amorphous InGaZnO₄ (cooled at 3 K/ps)", "cell": {"name": "cell 7, site 75", "atoms_with_no_defect": "In24 Ga24 Zn24 O96", "side_Å": 12.9, "film's_density_g/cm³": 5.88}, "charge": "−1", "hydrogen_is": "H on metal", "atoms_within_4_Å_of_the_defect_or_described_below,_by_their_numbers_in_this_cell,_xyz_in_Å": "H 168: 0.00 0.00 0.00; In 15: 0.60 1.32 -1.04; Ga 42: -1.71 -0.11 0.77; O 113: -1.02 -1.84 0.85; Ga 38: 0.44 -2.51 -0.03; O 110: -1.01 1.06 2.10; O 140: 1.39 2.14 0.80; O 102: -2.63 0.38 -0.84; Ga 29: 0.80 1.35 2.35; O 75: -0.27 0.63 -2.83; O 151: 0.80 -2.33 -1.84; O 85: 2.44 1.11 -1.90; O 148: -0.95 2.93 -1.14; O 73: 2.00 -2.56 0.86; O 165: 1.82 -0.22 2.95; O 166: -3.12 -0.56 1.98; In 8: -1.99 1.79 -2.67; In 13: -0.20 -1.32 -3.59; Ga 28: -3.28 -1.02 -2.00", "about_this_form": ["This form came from a search for H on metal, which usually isn't the lowest at this charge: in r²SCAN a hydroxyl beside a metal–metal bond is often lower.", "The film doesn't go back once this defect is undone, so its changes include a lasting rearrangement."], "atoms": [{"line": "O 1s of atom 113", "is": "the most changed O within 4 Å", "neighbours_(and_how_many_O_each_metal_has)": "Ga at 1.84 Å (4 O), Ga at 1.86 Å (4 O), Zn at 2.07 Å (5 O); H at 2.27 Å", "from_the_defect_Å": 2.27, "in_the_perfect_film": "Ga at 1.86 Å (4 O), Ga at 1.87 Å (4 O), In at 2.20 Å (5 O)", "moved_from_there_Å": 1.69, "initial-state_shift_in_r²SCAN_eV": -0.11, "of_which_the_change_from_the_perfect_film_eV": -0.72, "shift_with_the_hole_eV": {"r²SCAN": -0.09, "LAK": -0.1, "HSE06": -0.09}}, {"line": "In 3d of atom 15", "is": "the nearest metal to an H on metal", "neighbours": "O at 2.04, 2.11, 2.16 and 2.24 Å; H at 1.78 Å; nearest metal In at 3.09 Å", "from_the_defect_Å": 1.78, "in_the_perfect_film": "O at 2.04, 2.06, 2.13, 2.20 and 2.31 Å; nearest metal In at 3.14 Å", "moved_from_there_Å": 0.16, "initial-state_shift_in_r²SCAN_eV": 0.05, "of_which_the_change_from_the_perfect_film_eV": -0.23, "shift_with_the_hole_eV": {"r²SCAN": -0.14, "LAK": -0.14, "HSE06": -0.11}}], "other_atoms_within_4_Å": {"columns": "the atom (and its neighbours), its distance from the defect in Å, its initial-state shift in r²SCAN, and the change in that from the perfect film, in eV", "rows": ["Ga 42 (4 O and 1 H, was 4 O) 1.88 0.29 -0.28", "Ga 38 (4 O) 2.55 0.02 -0.23", "O 110 (InGa2) 2.56 0.25 -0.12", "O 140 (InGa2) 2.68 0.28 -0.30", "O 102 (In2Ga2) 2.79 0.38 -0.11", "Ga 29 (4 O) 2.83 0.50 -0.14", "O 75 (In3) 2.91 -0.58 -0.15", "O 151 (InGa2Zn) 3.07 0.02 -0.09", "O 85 (InGaZn) 3.28 -0.44 -0.03", "O 148 (In3Zn) 3.29 0.46 -0.09", "O 73 (In2Ga) 3.36 -0.15 -0.05", "O 165 (In3Ga) 3.47 0.87 0.02", "O 166 (Ga2Zn) 3.73 0.07 -0.25", "In 8 (6 O) 3.78 -0.52 -0.13", "In 13 (6 O) 3.83 -0.64 -0.03", "Ga 28 (5 O) 3.98 0.12 -0.12"]}, "initial-state_shifts_in_r²SCAN_of_the_cell's_96_O": {"mean_change_from_the_perfect_film_of_the_11_within_4_Å_eV": -0.17, "greatest_eV": {"here": 0.87, "at_the_same_sites_in_the_perfect_film": 0.86}, "number_over_+0.8_eV": {"here": 1, "at_the_same_sites_in_the_perfect_film": 2}}, "rough_addition_to_the_shifts_beside_the_defect_if_it_were_alone,_with_no_background_or_free_carriers,_as_a_point_charge_in_the_film's_calculated_static_permittivity_eV": -0.2, "mean_seconds_for_one_hole_on_16_vCPUs,_with_the_last_two_starting_from_r²SCAN's_orbitals": {"the start in PBEsol": 278, "r²SCAN": 462, "LAK": 518, "HSE06": 3025}, "run_times": ["r²SCAN ground state, with core levels and field gradients, in VASP, 2 runs (168 to 169 atoms): 645 to 1,044 s each on 16 vCPUs (Intel Xeon).", "single points with a core hole in r²SCAN, then LAK, then HSE06, in VASP, 2 runs (169 atoms): 3,850 to 4,718 s each on 16 vCPUs (AMD EPYC).", "LAK ground state, with core levels and field gradients, in VASP (169 atoms): 960 s on 16 vCPUs (AMD EPYC).", "HSE06 ground state, with core levels and field gradients, in VASP (169 atoms): 5,579 s on 16 vCPUs (Intel Xeon)."]}